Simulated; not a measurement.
{"formula": "Ba3CaPt2O9", "space_group": "P-3m1", "property": "Bader charges", "method": {"name": "r²SCAN, with Bader's analysis of the density", "program": "our DFT code", "known_error": "In our tests on over 100 crystals, our DFT code's and VASP's mean charges of an element differed by 0.01 e in the median, and by about 0.3 e at most, in perchlorates, where our DFT code's match a calculation with all the electrons."}, "notes": ["A Bader charge is not an oxidation state: in a salt it's usually smaller, and in an alloy it also counts how the atoms share the space.", "Our own script averages the atoms' charges, and gives any maximum of the density on a bond between two like atoms of a non-metal or metalloid to those atoms.", "Electrons between the atoms, as in an electride, count as an atom's unless the density has a maximum there.", "The values leave out spin–orbit coupling.", "The remaining notes are on the crystal's structure and ground state.", "Without a U, r²SCAN can turn an insulating oxide or halide with moments into a metal.", "r²SCAN can give a metal moments that are too large, or that the real one lacks, and can choose the wrong order."], "caution": "The crystal's structure or ground state is in some doubt; see the notes after the results.", "structure": {"cell": {"a": 5.843, "c": 7.184}, "sites": [["Ba", "1a", 0, 0, 0], ["Ba", "2d", "1/3", "2/3", 0.3304], ["Ca", "1b", 0, 0, 0.5], ["Pt", "2d", "1/3", "2/3", 0.8392], ["O", "3e", 0.5, 0, 0], ["O", "6i", 0.1782, 0.8218, 0.6835]], "relaxed_in": "r²SCAN", "starting_structure": "a calculated one from the Alexandria database"}, "values": {"mean_charges_e": {"Ba": 1.6, "Ca": 1.56, "Pt": 1.81, "O": -1.11}, "mean_basin_volumes_Å3": {"Ba": 22.1, "Ca": 10.5, "Pt": 11.4, "O": 12.5}}, "ground_state": {"method": "r²SCAN", "program": "our DFT code", "energy_above_hull_meV_per_atom": 31, "magnetic_order": "ferromagnetic"}, "notes_on_the_results": {"notes": ["The remaining notes are on the crystal's structure and ground state.", "Another structure of this formula, one built by analogy with a form of Ba₃CaIr₂O₉, in space group C2/c, lies 27 meV per atom below the crystal.", "The Pt ions lie on a symmetry axis and, by a rough count from the net moment, may have their d level partly filled. Uniform strains that split it led to no clearly lower state, but no run started from a Jahn–Teller distortion that alternates from ion to ion. So r²SCAN could have missed a gap that needs such a distortion, or an order of the orbitals or charges.", "The ground state's Fermi level lies about 0.3 eV below a gap of about 1.2 eV, with 2 holes between them for every 15 atoms.", "The moments vanish in a run with spin–orbit coupling, so the magnetic order that is given may exist only without it."]}, "run_times": {"this_property": ["Our DFT code, r²SCAN single point with Bader charges (15 atoms, 576 k-points, spin-polarised): 44 s on 16 vCPUs (AMD EPYC)."]}}